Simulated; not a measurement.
{"formula": "GdNi2O4", "space_group": "C2/c", "property": "refractive index and optical absorption", "method": {"name": "r²SCAN+U by independent particles, moved to HSE06's gap, without excitons, local fields, phonons or spin–orbit coupling", "program": "dft", "known_error": "We have no test on magnets, and in our tests on 54 other crystals with direct gaps over 1.2 eV, it missed the refractive index measured below the gap by 3% on average."}, "notes": ["In a magnet one shift for all transitions is crude, and those within an ion's own shell, which colour many such crystals, are missing. r²SCAN+U misplaces the f levels of Gd, so the transitions from or to them are unreliable.", "The onsets share the error of HSE06's gap. In our tests on 44 magnetic insulators of 3d metals, HSE06 missed the measured gap, mostly an edge of absorption, by 0.7 eV on average, and was usually too wide.", "Coordinates of k are in the reciprocal axes of the conventional cell.", "The remaining notes are on the crystal's structure and ground state.", "In our tests on oxides, the gap in r²SCAN with a U missed measured ones by 0.5 eV on average, and was about as often too wide as too narrow.", "r²SCAN+U can choose the wrong magnetic order, or give one to a crystal that really has none.", "With a U, an order of the d orbitals can distort a crystal far more than it really does."], "values": {"refractive_index_at_long_wavelengths": 2.36, "electronic_permittivity": 5.58, "refractive_index_at_589_nm": 2.6, "refractive_index_at_589_nm_by_polarisation": {"at 6° from c": 2.19, "nearly perpendicular to the bc plane": 2.7, "along b": 2.86}, "birefringence_at_long_wavelengths": 0.443, "birefringence_at_589_nm": 0.664, "abbe_number": null, "onset_of_direct_absorption_at_1_per_μm_eV": 2.36, "onset_above_band_gap_eV": 0.04, "onset_of_direct_absorption_at_10_per_μm_eV": 2.72, "direct_absorption_at_589_nm_per_μm": 0, "efficiency_of_an_ideal_solar_cell_0.5_μm_thick_by_direct_absorption_percent": 14.7}, "structure": {"cell": {"a": 7.392, "b": 9.71, "c": 5.692, "beta": 130.28}, "sites": [["Gd", "4e", 0, 0.372, 0.25], ["Ni", "4a", 0, 0, 0], ["Ni", "4c", 0.25, 0.25, 0], ["O", "8f", 0.109, 0.1813, 0.5893], ["O", "8f", 0.2043, 0.4356, 0.7901]], "relaxed_in": "r²SCAN+U (U = 2.4 eV on Ni)", "starting_structure": "a guess, made by putting other elements into another crystal's structure, and relaxing or resizing it with learned potentials"}, "ground_state": {"method": "r²SCAN+U", "program": "dft", "energy_above_hull_meV_per_atom": 118, "magnetic_order": "antiferromagnetic"}, "notes_on_the_results": {"notes": ["Every transition is moved up by 1.03 eV, which makes the least direct gap 2.36 eV, as in HSE06. The band gap in HSE06 is 2.32 eV, and without phonons nothing is absorbed between the two.", "The transition across r²SCAN+U's least direct gap, at a point near k = (0.09, 0.71, −0.14), is weak: its Kane energy 2|p|²/m is 0.02 eV, as a mean over polarisations. No transition at that point up to 3.0 eV higher has a mean Kane energy of 1 eV.", "The polarisations' onsets lie close together: their spread, from where one reaches 1 per μm to where all do, is 0.01 eV.", "Up to 9 eV, the mean ε₂, smoothed by 0.1 eV, has peaks of 3.9 at 2.8 eV, 4.5 at 3.8 eV, 5.2 at 4.8 eV and 3.8 at 6.1 eV.", "The mean index rises by 0.2413 from 656 to 486 nm, for an Abbe number of 6.6, which doesn't count, since the crystal absorbs at or near those wavelengths.", "Sunlight (AM1.5G) offers 8.7 mA/cm² above the band gap of 2.32 eV, of which a film 500 nm thick on a mirror, with no reflection at its front, absorbs 7.9. With only the radiative loss of a perfect absorber with that gap, a film's efficiency would be 14.7%.", "The remaining notes are on the crystal's structure and ground state.", "The crystal's relaxation began in space group I4_1/a with 14 atoms in the primitive cell, and didn't keep that symmetry."]}, "run_times": {"this_property": ["HSE06 single point with band energies (14 atoms, 60 k-points, bands at 11 k-points, spin-polarised): 2.0 min on 16 vCPUs (AMD EPYC).", "r²SCAN+U single point with independent-particle optics (14 atoms, 288 k-points, 159 bands, k·p interpolation between the k-points, spin-polarised): 2.9 min on 16 vCPUs (AMD EPYC).", "r²SCAN+U single point with independent-particle optics (14 atoms, 288 k-points, 1 k-point for the optics, 62 empty bands, spin-polarised): 3.5 min on 16 vCPUs (AMD EPYC).", "Together these used 2.3 vCPU-hours."]}}